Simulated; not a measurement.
{"material": "amorphous Ge₀.₈Al₀.₂O₁.₉ on GaN", "family": "amorphous insulators on GaN and silicon carbide", "design": {"channel": "GaN", "host": "Ge", "guest": "Al", "share": 0.2, "nitrogen": 0}, "what": "one periodic stack of amorphous Ge₀.₈Al₀.₂O₁.₉ and GaN(0001), with two interfaces", "formula": "Al8Ga120Ge32H18N120O85", "method": "Quenched from the melt with the learned potential PET-MAD, and partly relaxed in r²SCAN with the channel's inner planes held. The barriers use this stack's line-up, HSE06 edges for the channel, and dielectric-dependent PBE0 edges for the vibrating glass. The channel is two mirrored halves, whose backs are capped with hydrogen and face each other across a gap.", "check_against_measurements": {"summary": "Barriers for holes were compared with 18 photoemission values from three groups, mostly of simple oxides on GaN. A change of insulator within one group's values was 0.63 eV off, against 1.03 eV for predicting no change, but among the metal oxides alone it was hardly better than predicting no change. Barriers for electrons failed the same check (1.6 eV off, no better than no change), and oxynitrides, the interface's own dipole and the other properties are unchecked.", "properties": {"barrier for holes": {"bar": "missed, with an error in a change of 0.63 eV, where 0.5 was allowed and predicting no change gives 1.03", "least_change_taken_as_resolved": "0.65 eV"}}, "failed": {"barrier for electrons": "an error in a change of 1.63 eV, against a bar of 0.50 and 1.60 for predicting no change"}}, "known_limit": "Against 12 measured cases on GaN and SiC, ten of this method's conduction edges were within about 0.8 eV, as often high as low. MgO's was about 3 eV too low, and that of an oxide of Al and Ti 1.5 eV too high. So a change in the barrier for electrons between insulators was no better than predicting none.", "caveats": ["By our own rule, a cell is partly crystallised if its cations' strongest Bragg peak is over half a perfect crystal's. Glassy ones have 0.15 to 0.4 of it, and some lie between.", "The hybrid's gaps of these glasses can miss those of real films by about 2 eV either way. Silica's is 9.9 eV against a measured 8.9 (Afanas'ev and Stesmans, 2000), and MgO's barriers on GaN are 2.3 eV for holes and 0.1 for electrons, against a measured 1.2 and 2.8 (Supardan and colleagues, 2019)."], "quench_ps": 13.8, "partly_crystallised": false, "strongest_bragg_peak_of_the_cations": 0.201, "barriers_ev": {"electrons": 1.151, "holes": 2.255}, "r2scan_gap_at_one_k_point_ev": 2.285, "largest_force_left_ev_angstrom": 0.059, "structure_from_learned_potential": {"lattice_angstrom": [[9.567, 5.524, 0.0], [-9.567, 5.524, 0.0], [0.0, 0.0, 48.104]], "sites_fractional": [["Ga", 0.0049, 0.5018, 0.5821], ["Ga", 0.171, 0.834, 0.5829], ["Ga", 0.0047, 0.9977, 0.5826], ["Ga", 0.1661, 0.3292, 0.583], ["Ga", 0.3349, 0.6652, 0.5815], ["Ga", 0.3372, 0.1685, 0.5853], ["Ga", 0.5006, 0.503, 0.5831], ["Ga", 0.6694, 0.8368, 0.5823], ["Ga", 0.501, 0.0036, 0.5828], ["Ga", 0.6711, 0.3396, 0.5827], ["Ga", 0.8364, 0.6674, 0.5824], ["Ga", 0.8384, 0.1683, 0.5825], ["N", 0.1708, 0.6669, 0.5684], ["N", 0.3364, 0.0041, 0.57], ["N", 0.1722, 0.1661, 0.5699], ["N", 0.3329, 0.498, 0.5695], ["N", 0.4995, 0.8357, 0.5699], ["N", 0.5031, 0.3366, 0.5706], ["N", 0.6687, 0.6694, 0.5699], ["N", 0.8389, 0.0007, 0.5694], ["N", 0.6701, 0.1713, 0.57], ["N", 0.8362, 0.5, 0.5696], ["N", 0.0033, 0.8298, 0.569], ["N", 0.0023, 0.3338, 0.5696], ["Ga", 0.1672, 0.6669, 0.5288], ["Ga", 0.3336, 0.0009, 0.5296], ["Ga", 0.168, 0.1666, 0.5296], ["Ga", 0.333, 0.4994, 0.5291], ["Ga", 0.4995, 0.8337, 0.5291], ["Ga", 0.4998, 0.3333, 0.5297], ["Ga", 0.6669, 0.6669, 0.5294], ["Ga", 0.8345, 1.0, 0.5291], ["Ga", 0.6672, 0.1675, 0.5293], ["Ga", 0.8336, 0.4999, 0.5291], ["Ga", 0.0006, 0.8327, 0.5291], ["Ga", 0.0006, 0.3335, 0.5292], ["N", 0.0, 0.5, 0.516], ["N", 0.1667, 0.8333, 0.516], ["N", 0.0, 0.0, 0.516], ["N", 0.1667, 0.3333, 0.516], ["N", 0.3333, 0.6667, 0.516], ["N", 0.3333, 0.1667, 0.516], ["N", 0.5, 0.5, 0.516], ["N", 0.6667, 0.8333, 0.516], ["N", 0.5, 0.0, 0.516], ["N", 0.6667, 0.3333, 0.516], ["N", 0.8333, 0.6667, 0.516], ["N", 0.8333, 0.1667, 0.516], ["Ga", 0.0, 0.5, 0.4753], ["Ga", 0.1667, 0.8333, 0.4753], ["Ga", 0.0, 0.0, 0.4753], ["Ga", 0.1667, 0.3333, 0.4753], ["Ga", 0.3333, 0.6667, 0.4753], ["Ga", 0.3333, 0.1667, 0.4753], ["Ga", 0.5, 0.5, 0.4753], ["Ga", 0.6667, 0.8333, 0.4753], ["Ga", 0.5, 0.0, 0.4753], ["Ga", 0.6667, 0.3333, 0.4753], ["Ga", 0.8333, 0.6667, 0.4753], ["Ga", 0.8333, 0.1667, 0.4753], ["N", 0.1667, 0.6667, 0.462], ["N", 0.3333, 1.0, 0.462], ["N", 0.1667, 0.1667, 0.462], ["N", 0.3333, 0.5, 0.462], ["N", 0.5, 0.8333, 0.462], ["N", 0.5, 0.3333, 0.462], ["N", 0.6667, 0.6667, 0.462], ["N", 0.8333, 1.0, 0.462], ["N", 0.6667, 0.1667, 0.462], ["N", 0.8333, 0.5, 0.462], ["N", 0.0, 0.8333, 0.462], ["N", 1.0, 0.3333, 0.462], ["Ga", 0.1667, 0.6667, 0.4213], ["Ga", 0.3333, 1.0, 0.4213], ["Ga", 0.1667, 0.1667, 0.4213], ["Ga", 0.3333, 0.5, 0.4213], ["Ga", 0.5, 0.8333, 0.4213], ["Ga", 0.5, 0.3333, 0.4213], ["Ga", 0.6667, 0.6667, 0.4213], ["Ga", 0.8333, 1.0, 0.4213], ["Ga", 0.6667, 0.1667, 0.4213], ["Ga", 0.8333, 0.5, 0.4213], ["Ga", 0.0, 0.8333, 0.4213], ["Ga", 1.0, 0.3333, 0.4213], ["N", 0.0, 0.5, 0.408], ["N", 0.1667, 0.8333, 0.408], ["N", 0.0, 0.0, 0.408], ["N", 0.1667, 0.3333, 0.408], ["N", 0.3333, 0.6667, 0.408], ["N", 0.3333, 0.1667, 0.408], ["N", 0.5, 0.5, 0.408], ["N", 0.6667, 0.8333, 0.408], ["N", 0.5, 0.0, 0.408], ["N", 0.6667, 0.3333, 0.408], ["N", 0.8333, 0.6667, 0.408], ["N", 0.8333, 0.1667, 0.408], ["Ga", 0.0, 0.5, 0.3673], ["Ga", 0.1667, 0.8333, 0.3673], ["Ga", 0.0, 0.0, 0.3673], ["Ga", 0.1667, 0.3333, 0.3673], ["Ga", 0.3333, 0.6667, 0.3673], ["Ga", 0.3333, 0.1667, 0.3673], ["Ga", 0.5, 0.5, 0.3673], ["Ga", 0.6667, 0.8333, 0.3673], ["Ga", 0.5, 0.0, 0.3673], ["Ga", 0.6667, 0.3333, 0.3673], ["Ga", 0.8333, 0.6667, 0.3673], ["Ga", 0.8333, 0.1667, 0.3673], ["N", 0.1667, 0.6667, 0.354], ["N", 0.3333, 1.0, 0.354], ["N", 0.1667, 0.1667, 0.354], ["N", 0.3333, 0.5, 0.354], ["N", 0.5, 0.8333, 0.354], ["N", 0.5, 0.3333, 0.354], ["N", 0.6667, 0.6667, 0.354], ["N", 0.8333, 1.0, 0.354], ["N", 0.6667, 0.1667, 0.354], ["N", 0.8333, 0.5, 0.354], ["N", 0.0, 0.8333, 0.354], ["N", 1.0, 0.3333, 0.354], ["H", 0.3333, 1.0, 0.3328], ["H", 0.1667, 0.1667, 0.3328], ["H", 0.3333, 0.5, 0.3328], ["H", 0.5, 0.8333, 0.3328], ["H", 0.6667, 0.6667, 0.3328], ["H", 0.6667, 0.1667, 0.3328], ["H", 0.8333, 0.5, 0.3328], ["H", 0.0, 0.8333, 0.3328], ["H", 1.0, 0.3333, 0.3328], ["Ga", 0.9966, 0.4967, 0.9996], ["Ga", 0.1644, 0.8319, 0.0004], ["Ga", 0.9966, 0.9948, 0.0012], ["Ga", 0.17, 0.3333, 0.999], ["Ga", 0.3301, 0.6672, 0.0011], ["Ga", 0.3349, 0.1678, 0.0005], ["Ga", 0.5004, 0.5058, 0.9996], ["Ga", 0.6667, 0.8353, 0.0005], ["Ga", 0.4998, 0.0041, 0.0006], ["Ga", 0.6688, 0.3372, 0.0016], ["Ga", 0.8341, 0.6676, 0.9997], ["Ga", 0.8307, 0.1628, 0.9981], ["N", 0.1623, 0.6643, 0.0133], ["N", 0.3341, 0.0021, 0.0134], ["N", 0.1665, 0.1639, 0.0126], ["N", 0.3318, 0.5002, 0.0139], ["N", 0.4994, 0.8374, 0.0136], ["N", 0.4999, 0.3371, 0.0129], ["N", 0.6683, 0.6704, 0.0132], ["N", 0.8312, 0.0, 0.0139], ["N", 0.6681, 0.1694, 0.0134], ["N", 0.8328, 0.5006, 0.0145], ["N", 0.9991, 0.8305, 0.0144], ["N", 0.9999, 0.3289, 0.0117], ["Ga", 0.1657, 0.6661, 0.0538], ["Ga", 0.3336, 0.0003, 0.054], ["Ga", 0.1666, 0.1664, 0.0537], ["Ga", 0.3331, 0.4997, 0.0539], ["Ga", 0.5002, 0.834, 0.054], ["Ga", 0.5002, 0.3343, 0.0538], ["Ga", 0.6674, 0.6674, 0.0537], ["Ga", 0.8327, 0.0001, 0.054], ["Ga", 0.6676, 0.1671, 0.0538], ["Ga", 0.8338, 0.5006, 0.0542], ["Ga", 0.9996, 0.8324, 0.0542], ["Ga", 0.9999, 0.3324, 0.0529], ["N", 0.0, 0.5, 0.0673], ["N", 0.1667, 0.8333, 0.0673], ["N", 0.0, 0.0, 0.0673], ["N", 0.1667, 0.3333, 0.0673], ["N", 0.3333, 0.6667, 0.0673], ["N", 0.3333, 0.1667, 0.0673], ["N", 0.5, 0.5, 0.0673], ["N", 0.6667, 0.8333, 0.0673], ["N", 0.5, 0.0, 0.0673], ["N", 0.6667, 0.3333, 0.0673], ["N", 0.8333, 0.6667, 0.0673], ["N", 0.8333, 0.1667, 0.0673], ["Ga", 0.0, 0.5, 0.108], ["Ga", 0.1667, 0.8333, 0.108], ["Ga", 0.0, 0.0, 0.108], ["Ga", 0.1667, 0.3333, 0.108], ["Ga", 0.3333, 0.6667, 0.108], ["Ga", 0.3333, 0.1667, 0.108], ["Ga", 0.5, 0.5, 0.108], ["Ga", 0.6667, 0.8333, 0.108], ["Ga", 0.5, 0.0, 0.108], ["Ga", 0.6667, 0.3333, 0.108], ["Ga", 0.8333, 0.6667, 0.108], ["Ga", 0.8333, 0.1667, 0.108], ["N", 0.1667, 0.6667, 0.1213], ["N", 0.3333, 1.0, 0.1213], ["N", 0.1667, 0.1667, 0.1213], ["N", 0.3333, 0.5, 0.1213], ["N", 0.5, 0.8333, 0.1213], ["N", 0.5, 0.3333, 0.1213], ["N", 0.6667, 0.6667, 0.1213], ["N", 0.8333, 1.0, 0.1213], ["N", 0.6667, 0.1667, 0.1213], ["N", 0.8333, 0.5, 0.1213], ["N", 0.0, 0.8333, 0.1213], ["N", 1.0, 0.3333, 0.1213], ["Ga", 0.1667, 0.6667, 0.162], ["Ga", 0.3333, 1.0, 0.162], ["Ga", 0.1667, 0.1667, 0.162], ["Ga", 0.3333, 0.5, 0.162], ["Ga", 0.5, 0.8333, 0.162], ["Ga", 0.5, 0.3333, 0.162], ["Ga", 0.6667, 0.6667, 0.162], ["Ga", 0.8333, 1.0, 0.162], ["Ga", 0.6667, 0.1667, 0.162], ["Ga", 0.8333, 0.5, 0.162], ["Ga", 0.0, 0.8333, 0.162], ["Ga", 1.0, 0.3333, 0.162], ["N", 0.0, 0.5, 0.1753], ["N", 0.1667, 0.8333, 0.1753], ["N", 0.0, 0.0, 0.1753], ["N", 0.1667, 0.3333, 0.1753], ["N", 0.3333, 0.6667, 0.1753], ["N", 0.3333, 0.1667, 0.1753], ["N", 0.5, 0.5, 0.1753], ["N", 0.6667, 0.8333, 0.1753], ["N", 0.5, 0.0, 0.1753], ["N", 0.6667, 0.3333, 0.1753], ["N", 0.8333, 0.6667, 0.1753], ["N", 0.8333, 0.1667, 0.1753], ["Ga", 0.0, 0.5, 0.216], ["Ga", 0.1667, 0.8333, 0.216], ["Ga", 0.0, 0.0, 0.216], ["Ga", 0.1667, 0.3333, 0.216], ["Ga", 0.3333, 0.6667, 0.216], ["Ga", 0.3333, 0.1667, 0.216], ["Ga", 0.5, 0.5, 0.216], ["Ga", 0.6667, 0.8333, 0.216], ["Ga", 0.5, 0.0, 0.216], ["Ga", 0.6667, 0.3333, 0.216], ["Ga", 0.8333, 0.6667, 0.216], ["Ga", 0.8333, 0.1667, 0.216], ["N", 0.1667, 0.6667, 0.2293], ["N", 0.3333, 1.0, 0.2293], ["N", 0.1667, 0.1667, 0.2293], ["N", 0.3333, 0.5, 0.2293], ["N", 0.5, 0.8333, 0.2293], ["N", 0.5, 0.3333, 0.2293], ["N", 0.6667, 0.6667, 0.2293], ["N", 0.8333, 1.0, 0.2293], ["N", 0.6667, 0.1667, 0.2293], ["N", 0.8333, 0.5, 0.2293], ["N", 0.0, 0.8333, 0.2293], ["N", 1.0, 0.3333, 0.2293], ["H", 0.3333, 1.0, 0.2505], ["H", 0.1667, 0.1667, 0.2505], ["H", 0.3333, 0.5, 0.2505], ["H", 0.5, 0.8333, 0.2505], ["H", 0.6667, 0.6667, 0.2505], ["H", 0.6667, 0.1667, 0.2505], ["H", 0.8333, 0.5, 0.2505], ["H", 0.0, 0.8333, 0.2505], ["H", 1.0, 0.3333, 0.2505], ["O", 0.6682, 0.3583, 0.6255], ["Ge", 0.6915, 0.0155, 0.6346], ["O", 0.173, 0.114, 0.7628], ["O", 0.0246, 0.6862, 0.7172], ["O", 0.0146, 0.8319, 0.917], ["O", 0.1417, 0.1115, 0.9225], ["Al", 0.7975, 0.82, 0.735], ["O", 0.9985, 0.4119, 0.8877], ["O", 0.3507, 0.1905, 0.8684], ["O", 0.556, 0.2399, 0.9102], ["Al", 0.4184, 0.8843, 0.8945], ["Ge", 0.743, 0.3162, 0.7702], ["O", 0.1829, 0.8717, 0.9641], ["O", 0.8373, 0.8959, 0.6582], ["O", 0.3917, 0.6774, 0.7178], ["Ge", 0.0857, 0.3604, 0.8648], ["Ge", 0.4012, 0.5554, 0.6433], ["O", 0.552, 0.183, 0.6735], ["Al", 0.6534, 0.1927, 0.8839], ["O", 0.0911, 0.4687, 0.7108], ["Ge", 0.194, 0.7492, 0.8483], ["O", 0.0489, 0.976, 0.6176], ["O", 0.7447, 0.9591, 0.8636], ["O", 0.1688, 0.3122, 0.6202], ["O", 0.2805, 0.4021, 0.7366], ["O", 0.646, 0.8564, 0.6192], ["O", 0.2283, 0.825, 0.6182], ["O", 0.0471, 0.79, 0.7674], ["O", 0.7388, 0.1878, 0.8424], ["O", 0.8376, 0.2379, 0.7824], ["Ge", 0.2904, 0.7001, 0.7862], ["O", 0.9573, 0.4688, 0.9627], ["O", 0.8342, 0.6578, 0.6202], ["O", 0.1885, 0.6929, 0.8138], ["O", 0.4709, 0.1403, 0.8207], ["O", 0.3698, 0.1947, 0.9602], ["O", 0.8468, 0.9657, 0.9155], ["Ge", 0.1222, 0.9488, 0.7472], ["O", 0.1733, 0.6695, 0.6693], ["Ge", 0.7571, 0.039, 0.8322], ["Ge", 0.986, 0.9601, 0.9317], ["O", 0.8798, 0.518, 0.6682], ["O", 0.4974, 0.0379, 0.8714], ["O", 0.2864, 0.982, 0.7362], ["Al", 0.6458, 0.1185, 0.692], ["O", 0.4256, 0.8763, 0.7701], ["Ge", 0.9827, 0.2685, 0.803], ["O", 0.6426, 0.3254, 0.8632], ["O", 0.7116, 0.3828, 0.8017], ["O", 0.027, 0.6519, 0.8631], ["Ge", 0.7647, 0.528, 0.6447], ["Ge", 0.239, 0.535, 0.7319], ["O", 0.3792, 0.3567, 0.9136], ["Ge", 0.9973, 0.5636, 0.8953], ["Ge", 0.9697, 0.291, 0.7047], ["Ge", 0.0238, 0.6708, 0.6819], ["O", 0.2616, 0.4507, 0.8692], ["O", 0.0013, 0.1892, 0.7288], ["Ge", 0.1629, 0.8273, 0.9296], ["O", 0.5382, 0.4937, 0.876], ["Al", 0.4, 0.5056, 0.8915], ["O", 0.7963, 0.2433, 0.7081], ["O", 0.5022, 0.5349, 0.9621], ["Ge", 0.5228, 0.1862, 0.6387], ["Ge", 0.1749, 0.6637, 0.6332], ["O", 0.3773, 0.1721, 0.6231], ["Ge", 0.1442, 0.2464, 0.7516], ["Ge", 0.6862, 0.7467, 0.6686], ["Ge", 0.5512, 0.8249, 0.721], ["Ge", 0.3745, 0.0655, 0.8515], ["Ge", 0.9206, 0.6444, 0.7475], ["O", 0.837, 0.1558, 0.6203], ["O", 0.6251, 0.9349, 0.8109], ["O", 0.7717, 0.1685, 0.9025], ["O", 0.3177, 0.939, 0.913], ["O", 0.8328, 0.4998, 0.9119], ["O", 0.1973, 0.329, 0.9614], ["O", 0.6209, 0.8287, 0.9612], ["O", 0.5491, 0.0518, 0.6219], ["O", 0.5402, 0.9796, 0.7181], ["O", 0.3148, 0.6299, 0.6221], ["Al", 0.5193, 0.1923, 0.9458], ["O", 0.9741, 0.9239, 0.7283], ["O", 0.1264, 0.6597, 0.9197], ["O", 0.2949, 0.428, 0.6674], ["O", 0.799, 0.1204, 0.9605], ["O", 0.6579, 0.8491, 0.7522], ["O", 0.772, 0.6598, 0.745], ["O", 0.0397, 0.3849, 0.8308], ["O", 0.6875, 0.8037, 0.7048], ["O", 0.3246, 0.7568, 0.8692], ["O", 0.4982, 0.5159, 0.6209], ["O", 0.3337, 0.6754, 0.9635], ["Ge", 0.2668, 0.254, 0.9405], ["O", 0.9186, 0.0984, 0.816], ["Ge", 0.4939, 0.3277, 0.8859], ["O", 0.9418, 0.9447, 0.9659], ["Ge", 0.8283, 0.4953, 0.9485], ["O", 0.4265, 0.6659, 0.7906], ["O", 0.5125, 0.7021, 0.6637], ["O", 0.5635, 0.9217, 0.9148], ["O", 0.8237, 0.6374, 0.9622], ["O", 0.6662, 0.341, 0.9615], ["Ge", 0.0168, 0.9512, 0.6525], ["Al", 0.4493, 0.0189, 0.7479], ["Al", 0.5583, 0.8347, 0.7829], ["O", 0.1822, 0.6007, 0.7592], ["O", 0.1264, 0.3231, 0.7819], ["O", 0.8633, 0.4676, 0.753], ["O", 0.0119, 0.1827, 0.8736], ["O", 0.043, 0.8249, 0.6678], ["O", 0.2191, 0.9192, 0.8437], ["O", 0.5242, 0.0448, 0.9609], ["Ge", 0.6475, 0.9914, 0.9455], ["O", 0.4408, 0.6444, 0.913], ["O", 0.9965, 0.266, 0.6699], ["Ge", 0.8508, 0.0769, 0.8897], ["O", 0.6681, 0.0072, 0.6698], ["Ge", 0.4665, 0.6591, 0.9482], ["Ge", 0.1445, 0.2733, 0.6551], ["Ge", 0.643, 0.2668, 0.8287], ["O", 0.0238, 0.5254, 0.6196], ["O", 0.1309, 0.1161, 0.6671], ["O", 0.6802, 0.5854, 0.6685], ["O", 0.5874, 0.1869, 0.7559]]}, "structure_after_r2scan": {"lattice_angstrom": [[9.567, 5.524, 0.0], [-9.567, 5.524, 0.0], [0.0, 0.0, 48.104]], "sites_fractional": [["Ga", 0.0025, 0.5009, 0.5822], ["Ga", 0.1691, 0.8337, 0.5829], ["Ga", 0.0029, 0.9967, 0.5827], ["Ga", 0.1637, 0.3283, 0.5832], ["Ga", 0.3326, 0.6642, 0.5817], ["Ga", 0.3355, 0.1677, 0.5851], ["Ga", 0.4983, 0.5021, 0.5833], ["Ga", 0.6674, 0.8362, 0.5827], ["Ga", 0.4993, 0.0029, 0.5827], ["Ga", 0.6693, 0.3387, 0.5829], ["Ga", 0.8347, 0.667, 0.5826], ["Ga", 0.8367, 0.1675, 0.583], ["N", 0.169, 0.6663, 0.5686], ["N", 0.3349, 0.0032, 0.57], ["N", 0.1704, 0.1655, 0.5701], ["N", 0.3307, 0.4973, 0.5696], ["N", 0.4976, 0.8348, 0.57], ["N", 0.5018, 0.3362, 0.5707], ["N", 0.6666, 0.6687, 0.5702], ["N", 0.837, 0.0001, 0.5697], ["N", 0.6684, 0.1706, 0.5702], ["N", 0.8342, 0.4995, 0.5697], ["N", 0.0016, 0.8292, 0.5691], ["N", 0.0003, 0.333, 0.5697], ["Ga", 0.167, 0.6669, 0.5288], ["Ga", 0.3333, 0.0007, 0.5295], ["Ga", 0.1677, 0.1665, 0.5296], ["Ga", 0.3327, 0.4993, 0.5292], ["Ga", 0.4994, 0.8336, 0.5292], ["Ga", 0.4998, 0.3334, 0.5297], ["Ga", 0.6667, 0.667, 0.5295], ["Ga", 0.8343, 0.0, 0.5293], ["Ga", 0.6672, 0.1676, 0.5294], ["Ga", 0.8334, 0.4999, 0.5291], ["Ga", 0.0004, 0.8327, 0.5291], ["Ga", 0.0002, 0.3333, 0.5293], ["N", 0.0, 0.5, 0.516], ["N", 0.1667, 0.8333, 0.516], ["N", 0.0, 0.0, 0.516], ["N", 0.1667, 0.3333, 0.516], ["N", 0.3333, 0.6667, 0.516], ["N", 0.3333, 0.1667, 0.516], ["N", 0.5, 0.5, 0.516], ["N", 0.6667, 0.8333, 0.516], ["N", 0.5, 0.0, 0.516], ["N", 0.6667, 0.3333, 0.516], ["N", 0.8333, 0.6667, 0.516], ["N", 0.8333, 0.1667, 0.516], ["Ga", 0.0, 0.5, 0.4753], ["Ga", 0.1667, 0.8333, 0.4753], ["Ga", 0.0, 0.0, 0.4753], ["Ga", 0.1667, 0.3333, 0.4753], ["Ga", 0.3333, 0.6667, 0.4753], ["Ga", 0.3333, 0.1667, 0.4753], ["Ga", 0.5, 0.5, 0.4753], ["Ga", 0.6667, 0.8333, 0.4753], ["Ga", 0.5, 0.0, 0.4753], ["Ga", 0.6667, 0.3333, 0.4753], ["Ga", 0.8333, 0.6667, 0.4753], ["Ga", 0.8333, 0.1667, 0.4753], ["N", 0.1667, 0.6667, 0.462], ["N", 0.3333, 1.0, 0.462], ["N", 0.1667, 0.1667, 0.462], ["N", 0.3333, 0.5, 0.462], ["N", 0.5, 0.8333, 0.462], ["N", 0.5, 0.3333, 0.462], ["N", 0.6667, 0.6667, 0.462], ["N", 0.8333, 1.0, 0.462], ["N", 0.6667, 0.1667, 0.462], ["N", 0.8333, 0.5, 0.462], ["N", 0.0, 0.8333, 0.462], ["N", 1.0, 0.3333, 0.462], ["Ga", 0.1667, 0.6667, 0.4213], ["Ga", 0.3333, 1.0, 0.4213], ["Ga", 0.1667, 0.1667, 0.4213], ["Ga", 0.3333, 0.5, 0.4213], ["Ga", 0.5, 0.8333, 0.4213], ["Ga", 0.5, 0.3333, 0.4213], ["Ga", 0.6667, 0.6667, 0.4213], ["Ga", 0.8333, 1.0, 0.4213], ["Ga", 0.6667, 0.1667, 0.4213], ["Ga", 0.8333, 0.5, 0.4213], ["Ga", 0.0, 0.8333, 0.4213], ["Ga", 1.0, 0.3333, 0.4213], ["N", 0.0, 0.5, 0.408], ["N", 0.1667, 0.8333, 0.408], ["N", 0.0, 0.0, 0.408], ["N", 0.1667, 0.3333, 0.408], ["N", 0.3333, 0.6667, 0.408], ["N", 0.3333, 0.1667, 0.408], ["N", 0.5, 0.5, 0.408], ["N", 0.6667, 0.8333, 0.408], ["N", 0.5, 0.0, 0.408], ["N", 0.6667, 0.3333, 0.408], ["N", 0.8333, 0.6667, 0.408], ["N", 0.8333, 0.1667, 0.408], ["Ga", 0.0, 0.5, 0.3673], ["Ga", 0.1667, 0.8333, 0.3673], ["Ga", 0.0, 0.0, 0.3673], ["Ga", 0.1667, 0.3333, 0.3673], ["Ga", 0.3333, 0.6667, 0.3673], ["Ga", 0.3333, 0.1667, 0.3673], ["Ga", 0.5, 0.5, 0.3673], ["Ga", 0.6667, 0.8333, 0.3673], ["Ga", 0.5, 0.0, 0.3673], ["Ga", 0.6667, 0.3333, 0.3673], ["Ga", 0.8333, 0.6667, 0.3673], ["Ga", 0.8333, 0.1667, 0.3673], ["N", 0.1667, 0.6667, 0.354], ["N", 0.3333, 1.0, 0.354], ["N", 0.1667, 0.1667, 0.354], ["N", 0.3333, 0.5, 0.354], ["N", 0.5, 0.8333, 0.354], ["N", 0.5, 0.3333, 0.354], ["N", 0.6667, 0.6667, 0.354], ["N", 0.8333, 1.0, 0.354], ["N", 0.6667, 0.1667, 0.354], ["N", 0.8333, 0.5, 0.354], ["N", 0.0, 0.8333, 0.354], ["N", 1.0, 0.3333, 0.354], ["H", 0.3333, 1.0, 0.3328], ["H", 0.1667, 0.1667, 0.3328], ["H", 0.3333, 0.5, 0.3328], ["H", 0.5, 0.8333, 0.3328], ["H", 0.6667, 0.6667, 0.3328], ["H", 0.6667, 0.1667, 0.3328], ["H", 0.8333, 0.5, 0.3328], ["H", 0.0, 0.8333, 0.3328], ["H", 1.0, 0.3333, 0.3328], ["Ga", 0.9961, 0.4953, 0.0], ["Ga", 0.1639, 0.8328, 0.0004], ["Ga", 0.9951, 0.9938, 0.0012], ["Ga", 0.1696, 0.3332, 0.9994], ["Ga", 0.3295, 0.6667, 0.001], ["Ga", 0.3338, 0.167, 0.0007], ["Ga", 0.4998, 0.5049, 0.9998], ["Ga", 0.6667, 0.8347, 0.0005], ["Ga", 0.4995, 0.0033, 0.0011], ["Ga", 0.6679, 0.3364, 0.0019], ["Ga", 0.8344, 0.6665, 0.9993], ["Ga", 0.8304, 0.1636, 0.9983], ["N", 0.1621, 0.6647, 0.0131], ["N", 0.3338, 0.0019, 0.0136], ["N", 0.1654, 0.1629, 0.0126], ["N", 0.3319, 0.5002, 0.014], ["N", 0.4992, 0.8365, 0.0136], ["N", 0.4992, 0.3365, 0.013], ["N", 0.6687, 0.6699, 0.013], ["N", 0.8304, 1.0, 0.0139], ["N", 0.6676, 0.1691, 0.0136], ["N", 0.8323, 0.4999, 0.0145], ["N", 0.9981, 0.8298, 0.0144], ["N", 0.9999, 0.3283, 0.0121], ["Ga", 0.1657, 0.6663, 0.0537], ["Ga", 0.3334, 0.0002, 0.0541], ["Ga", 0.1663, 0.1662, 0.0537], ["Ga", 0.3331, 0.4998, 0.054], ["Ga", 0.5001, 0.8339, 0.054], ["Ga", 0.5001, 0.3343, 0.0539], ["Ga", 0.6676, 0.6674, 0.0536], ["Ga", 0.8326, 0.0002, 0.054], ["Ga", 0.6676, 0.1671, 0.054], ["Ga", 0.8336, 0.5006, 0.0543], ["Ga", 0.9993, 0.8322, 0.0542], ["Ga", 0.9998, 0.3322, 0.0532], ["N", 0.0, 0.5, 0.0673], ["N", 0.1667, 0.8333, 0.0673], ["N", 0.0, 0.0, 0.0673], ["N", 0.1667, 0.3333, 0.0673], ["N", 0.3333, 0.6667, 0.0673], ["N", 0.3333, 0.1667, 0.0673], ["N", 0.5, 0.5, 0.0673], ["N", 0.6667, 0.8333, 0.0673], ["N", 0.5, 0.0, 0.0673], ["N", 0.6667, 0.3333, 0.0673], ["N", 0.8333, 0.6667, 0.0673], ["N", 0.8333, 0.1667, 0.0673], ["Ga", 0.0, 0.5, 0.108], ["Ga", 0.1667, 0.8333, 0.108], ["Ga", 0.0, 0.0, 0.108], ["Ga", 0.1667, 0.3333, 0.108], ["Ga", 0.3333, 0.6667, 0.108], ["Ga", 0.3333, 0.1667, 0.108], ["Ga", 0.5, 0.5, 0.108], ["Ga", 0.6667, 0.8333, 0.108], ["Ga", 0.5, 0.0, 0.108], ["Ga", 0.6667, 0.3333, 0.108], ["Ga", 0.8333, 0.6667, 0.108], ["Ga", 0.8333, 0.1667, 0.108], ["N", 0.1667, 0.6667, 0.1213], ["N", 0.3333, 1.0, 0.1213], ["N", 0.1667, 0.1667, 0.1213], ["N", 0.3333, 0.5, 0.1213], ["N", 0.5, 0.8333, 0.1213], ["N", 0.5, 0.3333, 0.1213], ["N", 0.6667, 0.6667, 0.1213], ["N", 0.8333, 1.0, 0.1213], ["N", 0.6667, 0.1667, 0.1213], ["N", 0.8333, 0.5, 0.1213], ["N", 0.0, 0.8333, 0.1213], ["N", 1.0, 0.3333, 0.1213], ["Ga", 0.1667, 0.6667, 0.162], ["Ga", 0.3333, 1.0, 0.162], ["Ga", 0.1667, 0.1667, 0.162], ["Ga", 0.3333, 0.5, 0.162], ["Ga", 0.5, 0.8333, 0.162], ["Ga", 0.5, 0.3333, 0.162], ["Ga", 0.6667, 0.6667, 0.162], ["Ga", 0.8333, 1.0, 0.162], ["Ga", 0.6667, 0.1667, 0.162], ["Ga", 0.8333, 0.5, 0.162], ["Ga", 0.0, 0.8333, 0.162], ["Ga", 1.0, 0.3333, 0.162], ["N", 0.0, 0.5, 0.1753], ["N", 0.1667, 0.8333, 0.1753], ["N", 0.0, 0.0, 0.1753], ["N", 0.1667, 0.3333, 0.1753], ["N", 0.3333, 0.6667, 0.1753], ["N", 0.3333, 0.1667, 0.1753], ["N", 0.5, 0.5, 0.1753], ["N", 0.6667, 0.8333, 0.1753], ["N", 0.5, 0.0, 0.1753], ["N", 0.6667, 0.3333, 0.1753], ["N", 0.8333, 0.6667, 0.1753], ["N", 0.8333, 0.1667, 0.1753], ["Ga", 0.0, 0.5, 0.216], ["Ga", 0.1667, 0.8333, 0.216], ["Ga", 0.0, 0.0, 0.216], ["Ga", 0.1667, 0.3333, 0.216], ["Ga", 0.3333, 0.6667, 0.216], ["Ga", 0.3333, 0.1667, 0.216], ["Ga", 0.5, 0.5, 0.216], ["Ga", 0.6667, 0.8333, 0.216], ["Ga", 0.5, 0.0, 0.216], ["Ga", 0.6667, 0.3333, 0.216], ["Ga", 0.8333, 0.6667, 0.216], ["Ga", 0.8333, 0.1667, 0.216], ["N", 0.1667, 0.6667, 0.2293], ["N", 0.3333, 1.0, 0.2293], ["N", 0.1667, 0.1667, 0.2293], ["N", 0.3333, 0.5, 0.2293], ["N", 0.5, 0.8333, 0.2293], ["N", 0.5, 0.3333, 0.2293], ["N", 0.6667, 0.6667, 0.2293], ["N", 0.8333, 1.0, 0.2293], ["N", 0.6667, 0.1667, 0.2293], ["N", 0.8333, 0.5, 0.2293], ["N", 0.0, 0.8333, 0.2293], ["N", 1.0, 0.3333, 0.2293], ["H", 0.3333, 1.0, 0.2505], ["H", 0.1667, 0.1667, 0.2505], ["H", 0.3333, 0.5, 0.2505], ["H", 0.5, 0.8333, 0.2505], ["H", 0.6667, 0.6667, 0.2505], ["H", 0.6667, 0.1667, 0.2505], ["H", 0.8333, 0.5, 0.2505], ["H", 0.0, 0.8333, 0.2505], ["H", 1.0, 0.3333, 0.2505], ["O", 0.6629, 0.3563, 0.6259], ["Ge", 0.6845, 0.0138, 0.6351], ["O", 0.1622, 0.1136, 0.7635], ["O", 0.0162, 0.6846, 0.7177], ["O", 0.0091, 0.8334, 0.9168], ["O", 0.1395, 0.1103, 0.9237], ["Al", 0.7871, 0.8172, 0.7347], ["O", 0.0379, 0.4187, 0.893], ["O", 0.3451, 0.1858, 0.8695], ["O", 0.5506, 0.2319, 0.9106], ["Al", 0.4133, 0.8782, 0.895], ["Ge", 0.7345, 0.3147, 0.7709], ["O", 0.178, 0.8769, 0.9642], ["O", 0.8291, 0.8943, 0.6586], ["O", 0.3786, 0.6776, 0.7179], ["Ge", 0.0973, 0.359, 0.8657], ["Ge", 0.3905, 0.5505, 0.6432], ["O", 0.5417, 0.1798, 0.6737], ["Al", 0.6425, 0.1801, 0.8844], ["O", 0.0797, 0.4673, 0.711], ["Ge", 0.1864, 0.7392, 0.8498], ["O", 0.0401, 0.9708, 0.6179], ["O", 0.749, 0.9585, 0.8636], ["O", 0.1541, 0.3103, 0.6205], ["O", 0.27, 0.4021, 0.7373], ["O", 0.6404, 0.8548, 0.6197], ["O", 0.2191, 0.8242, 0.6188], ["O", 0.0351, 0.7885, 0.768], ["O", 0.7255, 0.1727, 0.8397], ["O", 0.8357, 0.2441, 0.7831], ["Ge", 0.2808, 0.6969, 0.7863], ["O", 0.9521, 0.4556, 0.9635], ["O", 0.828, 0.6564, 0.6204], ["O", 0.1841, 0.6924, 0.8146], ["O", 0.4539, 0.1257, 0.821], ["O", 0.3682, 0.1944, 0.9605], ["O", 0.8451, 0.973, 0.9162], ["Ge", 0.1119, 0.9482, 0.748], ["O", 0.1661, 0.6695, 0.6695], ["Ge", 0.7536, 0.0296, 0.8315], ["Ge", 0.9812, 0.9607, 0.932], ["O", 0.8728, 0.516, 0.6687], ["O", 0.4881, 0.0282, 0.8712], ["O", 0.277, 0.9797, 0.738], ["Al", 0.635, 0.1154, 0.6924], ["O", 0.4191, 0.8739, 0.7715], ["Ge", 0.9773, 0.2719, 0.8045], ["O", 0.6329, 0.3111, 0.863], ["O", 0.6938, 0.3734, 0.8022], ["O", 0.021, 0.6325, 0.8645], ["Ge", 0.7591, 0.5262, 0.6448], ["Ge", 0.2274, 0.534, 0.7322], ["O", 0.3774, 0.3557, 0.9138], ["Ge", 0.0009, 0.5515, 0.8972], ["Ge", 0.9584, 0.2889, 0.7056], ["Ge", 0.0163, 0.669, 0.6824], ["O", 0.2753, 0.4452, 0.8666], ["O", 0.99, 0.1905, 0.7305], ["Ge", 0.156, 0.8282, 0.9299], ["O", 0.5467, 0.4926, 0.8773], ["Al", 0.4062, 0.5061, 0.8911], ["O", 0.7847, 0.2399, 0.7088], ["O", 0.5014, 0.5326, 0.9621], ["Ge", 0.5157, 0.1842, 0.6388], ["Ge", 0.1674, 0.6627, 0.6334], ["O", 0.3712, 0.1714, 0.623], ["Ge", 0.1342, 0.2476, 0.7529], ["Ge", 0.677, 0.7432, 0.6681], ["Ge", 0.5412, 0.8208, 0.7204], ["Ge", 0.362, 0.0567, 0.8526], ["Ge", 0.9106, 0.6435, 0.7477], ["O", 0.831, 0.1533, 0.6208], ["O", 0.6274, 0.9088, 0.8112], ["O", 0.7823, 0.1807, 0.8993], ["O", 0.3123, 0.9331, 0.9132], ["O", 0.832, 0.4821, 0.9121], ["O", 0.1971, 0.3302, 0.9618], ["O", 0.6182, 0.8265, 0.961], ["O", 0.5429, 0.0503, 0.622], ["O", 0.5298, 0.9758, 0.7185], ["O", 0.3075, 0.6288, 0.6223], ["Al", 0.5158, 0.1887, 0.9463], ["O", 0.9644, 0.9231, 0.7288], ["O", 0.1172, 0.6578, 0.9226], ["O", 0.2835, 0.4242, 0.6674], ["O", 0.7957, 0.1204, 0.9608], ["O", 0.6462, 0.843, 0.7516], ["O", 0.7613, 0.6571, 0.7447], ["O", 0.0331, 0.3828, 0.8334], ["O", 0.6768, 0.7986, 0.7043], ["O", 0.3178, 0.7465, 0.8705], ["O", 0.4885, 0.511, 0.6211], ["O", 0.3322, 0.6718, 0.9633], ["Ge", 0.2658, 0.2547, 0.9408], ["O", 0.9166, 0.0996, 0.8154], ["Ge", 0.4926, 0.3228, 0.8861], ["O", 0.9343, 0.9404, 0.9662], ["Ge", 0.8277, 0.4867, 0.9487], ["O", 0.4117, 0.6549, 0.7895], ["O", 0.5026, 0.6971, 0.6636], ["O", 0.5676, 0.935, 0.9141], ["O", 0.8277, 0.6324, 0.9619], ["O", 0.663, 0.3371, 0.9618], ["Ge", 0.008, 0.9483, 0.6528], ["Al", 0.4406, 0.0146, 0.7489], ["Al", 0.548, 0.8223, 0.7826], ["O", 0.1708, 0.6019, 0.7592], ["O", 0.1217, 0.3269, 0.7834], ["O", 0.8527, 0.4673, 0.7538], ["O", 0.0206, 0.1803, 0.8737], ["O", 0.0337, 0.8237, 0.6689], ["O", 0.2052, 0.9075, 0.847], ["O", 0.5206, 0.0411, 0.9614], ["Ge", 0.6454, 0.9895, 0.9459], ["O", 0.4433, 0.6459, 0.9126], ["O", 0.9846, 0.2622, 0.6708], ["Ge", 0.8558, 0.0809, 0.8889], ["O", 0.6585, 0.0047, 0.6702], ["Ge", 0.4651, 0.6557, 0.948], ["Ge", 0.1315, 0.2704, 0.6553], ["Ge", 0.6279, 0.2515, 0.8283], ["O", 0.0165, 0.524, 0.6198], ["O", 0.1202, 0.1141, 0.6672], ["O", 0.673, 0.5829, 0.6684], ["O", 0.5806, 0.1812, 0.7567]]}, "definitions": "The barrier for holes is the channel's valence edge less the insulator's, and that for electrons is the insulator's conduction edge less the channel's. By our own rule, the glass's valence edge passes over one filled level for every 20 anions, which in oxides usually puts it 0.2 to 0.7 eV under the highest, and with nitrogen can put it further. Its conduction edge passes over up to as many empty levels that are spread over fewer than ten atoms.", "run_times": ["r²SCAN and HSE06 on the channel's crystal (4 atoms): 11 s on 16 vCPUs (Intel Xeon).", "melt, quench and vibrations of the glass with PET-MAD, 6 runs (116 atoms): 2,200 to 2,791 s each on 4 vCPUs (AMD EPYC).", "r²SCAN relaxation of the glass in the DFT code, 6 runs (116 atoms): 243 to 450 s each on 16 vCPUs (Intel Xeon).", "levels of the glass in the DFT code, once with HSE06 and twice with dielectric-dependent PBE0, 6 runs (116 atoms): 543 to 1,738 s each on 16 vCPUs (Intel Xeon).", "melt and quench of the insulator on the channel with PET-MAD, 10 runs (293 atoms): 981 to 2,770 s each on 16 vCPUs (AMD EPYC, Intel Xeon).", "r²SCAN relaxation of the stack in the DFT code, 10 runs (383 atoms): 373 to 1,180 s each on 16 vCPUs (Intel Xeon)."]}